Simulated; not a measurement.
{"formula": "ZrCoSn", "space_group": "P-62m", "property": "magnetic ground state among collinear orders", "method": {"name": "r²SCAN", "program": "dft", "known_error": "On metals of V to Ni other than oxides and halides in our tests, it told rightly whether a magnet has a net moment or is an antiferromagnet in 82 of 96, made strong magnets' net moments 14% too large on average, and gave moments to 13 of 22 that have no magnetic order."}, "notes": ["The moments are spins alone, and a site's is that within a sphere whose radius is about 0.4 of its atom's shortest bond.", "A label such as Co2 counts that element's sites, in the structure's order.", "The values with spin–orbit coupling rest on a further run, with no atom moved and the spins started along c. All the others leave it out.", "r²SCAN puts the magnetic metals Cr, Fe and Co too low in energy beside many of their compounds, so one that has been made can seem unstable, most of all where that element is among its competing phases.", "r²SCAN can give a metal moments that are too large, or that the real one lacks, and can choose the wrong order."], "caution": "Some of these results are doubtful; see the notes after them.", "structure": {"cell": {"a": 7.137, "c": 3.597}, "sites": [["Zr", "3f", 0.3944, 0, 0], ["Co", "1a", 0, 0, 0], ["Co", "2d", "1/3", "2/3", 0.5], ["Sn", "3g", 0.7359, 0, 0.5]], "relaxed_in": "r²SCAN", "starting_structure": "a measured one from the Crystallography Open Database"}, "values": {"magnetic_order": "antiferromagnetic", "kind_of_order_is_decided_in_this_method": true, "net_moment_μB_per_formula_unit": 0.0, "site_moments_μB": {"Co2": [1.33, -1.33]}, "with_spin_orbit": {"sizes_of_spin_moments_μB": {"Co": {"from": 0.0, "to": 1.33}}}, "without_it_on_the_same_k_points": {"sizes_of_spin_moments_μB": {"Co": {"from": 0.0, "to": 1.33}}}, "list_of_orders": [{"order": "the ground state's order (spins opposed in none of the Co2–Co2 pairs at 3.61 Å and all at 4.11 Å)", "energy_meV_per_magnetic_atom": -89}, {"order": "spins opposed in none of the Co2–Co2 pairs at 3.61 Å and 2/3 at 4.11 Å", "energy_meV_per_magnetic_atom": -59}, {"order": "spins opposed in none of the Co2–Co2 pairs at 3.61 Å and 1/3 at 4.11 Å", "energy_meV_per_magnetic_atom": -32}, {"order": "parallel spins (0.9 μB on Co)", "energy_meV_per_magnetic_atom": 0}, {"order": "spins opposed in all of the Co2–Co2 pairs at 3.61 Å and 2/3 at 4.11 Å", "energy_meV_per_magnetic_atom": 33}]}, "ground_state": {"method": "r²SCAN", "program": "dft", "energy_above_hull_meV_per_atom": 20}, "notes_on_the_results": {"notes": ["By their coarse meshes of k-points, the list's energies can be several meV off.", "Spins are parallel out to 3.60 Å, and opposed in all of the Co2–Co2 pairs at 4.12 Å and in all at 5.47 Å. The spins form alternating (100) layers, 2.1 to 4.1 Å apart.", "This is the lowest state found from nine collinear starts. The list's distances and energies, per magnetic atom, are from rougher runs with fewer k-points, on the structure relaxed from parallel spins. With the two compared states relaxed and with the full k-points, this state lies 90 meV per magnetic atom below parallel spins. The list leaves out further states, from +34 up. The atoms that count as magnetic here are 2/3 of the Co."]}}